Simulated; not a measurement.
{"reaction": "InH2(OEt) → InH(OEt) + H", "what": "Loss of H from ethoxodihydridoindium as a radical, in the gas", "ligands": {"OEt": "ethoxo"}, "about": "Each species is calculated as one uncharged molecule in vacuum, in its lowest form found, whatever its form in a real solid, liquid or vapour. Molecules are chosen to fill series, and some have never been made.", "series": ["Loss of H from MH2(OEt) as a radical, in the gas", "Loss of X from In(OEt)X2 as a radical, in the gas", "Loss of H from InH2Z as a radical, in the gas"], "method": {"program": "The DFT code, in Gaussian basis sets, with all electrons and scalar relativity (X2C).", "structures": "Shapes, conformers and spins were searched with the learned potential OrbMol-v2. The lowest few of each spin were then relaxed in PBE0-D3(BJ), which also gave the harmonic vibrations. That used x2c-TZVPPall on C and H, and the energies' basis on other atoms.", "energies": "Single points on those structures, each with a search for lower electronic states, in x2c-TZVPPall (quadruple zeta from K on) with added diffuse functions, and with no counterpoise correction. Open shells are unrestricted, and so is a singlet where that lowers it. Each species has the spin that is lowest in ωB97M-V, which is the main method. ωB97M(2) is a double hybrid.", "CCSD(T)": "On restricted Hartree–Fock orbitals, in x2c-TZVPPall, plus MP2's change on going to x2c-QZVPPall with added diffuse functions. Hf to Hg instead have cc-pwCVTZ-PP and cc-pwCVQZ-PP, with core potentials. The valence is correlated, with any shells just under it, and the rest is frozen. It isn't extrapolated to a complete basis.", "thermal_terms": "An ideal gas at 1 bar, of rigid rotors with PBE0-D3(BJ)'s unscaled harmonic vibrations. The entropy of modes under about 100 cm⁻¹ is damped by Grimme's formula. Only one conformer counts, so entropies and free energies of floppy molecules are rough. All the methods share these terms, and the spin–orbit shift.", "charges_and_bond_orders": "Intrinsic charges and spin populations come from the DFT code's own form of intrinsic atomic orbitals, and bond orders are Wiberg–Mayer indices in similar orbitals.", "spin_orbit_coupling": "Its shift is that of self-consistent two-component PBE0, in a triple-zeta basis with spin–orbit core potentials on heavy atoms. A light degenerate radical has its first-order lowering instead, and a free F, Cl or Br atom has its hydride's shift plus that lowering (an atom's from the DFT code's built-in PBE atom)."}, "check_against_measurements": "This reaction counts as unchecked, as the check had too few cases like it. On 36 measured main-group bond enthalpies (nearly all to H, halogens or alkyls, and none of them to Ga or In), ωB97M-V is off by a mean of 10 kJ/mol (3.1%), and passes the marks that were set beforehand.", "check_of_the_search": "Of 139 random reactions that were searched again, with 2.5 times the effort and other random starts, 0 of 263 species and 2 of 32 saddles came out over 4 kJ/mol lower. The largest fall in a barrier was 41 kJ/mol (13%). The reaction enthalpies moved by a mean of 0.1 kJ/mol (0.04%). That leaves out 1 whose repeat hadn't ended.", "products_less_reactants": {"enthalpy_at_298_K_kJ_per_mol": {"ωB97M-V": 295.5, "PBE0-D3(BJ)": 277.8, "r²SCAN-D4": 277.4, "ωB97M(2)": 292.7, "CCSD(T)": 293.6}, "agreement": "The 5 values agree on its sign. They span 18 kJ/mol, or 6% of ωB97M-V's.", "its_parts_kJ_per_mol": {"ωB97M-V electronic energy": 309.7, "spin–orbit shift": 0.1, "PBE0-D3(BJ) zero-point energy": -19.5, "heating to 298 K": 5.2}, "PBE0-D3(BJ)_entropy_at_298_K_J_per_mol_K": 115, "ωB97M-V_Gibbs_energy_at_1_bar_kJ_per_mol": {"298 K": 261, "500 K": 238, "700 K": 214}, "D3(BJ)_dispersion's_part_of_PBE0's_value_kJ_per_mol": 0.5}, "the_broken_bond_in_PBE0-D3(BJ)": {"ligand": "H", "distances_Å": {"In–H": 1.715}, "bond_order": 0.91, "relaxed_force_constant_N_per_m": 193, "ligand's_intrinsic_charge_e": -0.18, "ligand's_Bader_charge_e": -0.34, "electronic_energy_to_part_the_unrelaxed_fragments_kJ_per_mol": 295, "their_relaxation_afterwards_kJ_per_mol": {"the rest": -4, "the ligand": 0}}, "ceilings_on_the_rate": {"method": "A rough ceiling, as no path was searched: the equilibrium constant, times the rate at which the two products would rejoin if every collision of hard spheres 5 Å across did so, and at most kT/h. A barrier to rejoining, a change of spin or the need to line up makes the real rate lower, perhaps by powers of ten. It's the forward rate alone, in the high-pressure limit, so a small molecule at a reactor's pressure can be far slower, and a surface far faster. The rates aren't checked against measurements, and an error of 10 kJ/mol changes one 8-fold at 300 °C. The methods share their entropies, whose error can be tenfold too, and isn't in the spread.", "200 °C": {"log10_of_the_rate_per_s": {"ωB97M-V": -16.0, "PBE0-D3(BJ)": -14.1, "r²SCAN-D4": -14.0, "ωB97M(2)": -15.7, "CCSD(T)": -15.8}, "spread_across_methods_in_powers_of_ten": 2.0, "in_ωB97M-V": {"set_by": "the products' parting", "ΔH_kJ_per_mol": 297, "log10_of_the_prefactor_of_exp(−ΔH/RT)_per_s": 16.8}}, "300 °C": {"log10_of_the_rate_per_s": {"ωB97M-V": -10.3, "PBE0-D3(BJ)": -8.7, "r²SCAN-D4": -8.7, "ωB97M(2)": -10.1, "CCSD(T)": -10.1}, "spread_across_methods_in_powers_of_ten": 1.6, "in_ωB97M-V": {"set_by": "the products' parting", "ΔH_kJ_per_mol": 298, "log10_of_the_prefactor_of_exp(−ΔH/RT)_per_s": 16.8}}, "400 °C": {"log10_of_the_rate_per_s": {"ωB97M-V": -6.3, "PBE0-D3(BJ)": -5.0, "r²SCAN-D4": -4.9, "ωB97M(2)": -6.1, "CCSD(T)": -6.2}, "spread_across_methods_in_powers_of_ten": 1.4, "in_ωB97M-V": {"set_by": "the products' parting", "ΔH_kJ_per_mol": 298, "log10_of_the_prefactor_of_exp(−ΔH/RT)_per_s": 16.8}}}, "species": [{"species": "InH2(OEt)", "name": "ethoxodihydridoindium", "formula": "C2H7InO", "spin": "singlet", "starts_relaxed": {"by the learned potential": 32, "by DFT, until clearly higher": 3}, "in_PBE0-D3(BJ)": {"bonds_to_the_centre": [{"ligand": "H", "count": 1, "distances_Å": {"In–H": 1.715}, "bond_order": 0.91, "relaxed_force_constant_N_per_m": 193, "ligand's_intrinsic_charge_e": -0.18}, {"ligand": "H", "count": 1, "distances_Å": {"In–H": 1.704}, "bond_order": 0.93, "relaxed_force_constant_N_per_m": 203, "ligand's_intrinsic_charge_e": -0.17}, {"ligand": "OEt", "count": 1, "distances_Å": {"In–O": 1.989}, "bond_order": 0.8, "relaxed_force_constant_N_per_m": 287, "ligand's_intrinsic_charge_e": -0.49}], "angles_degrees": {"H–In–H": [136], "H–In–O": [112]}, "centre's_charge_e": {"intrinsic": 0.84, "Bader": 1.32}, "dipole_moment_D": 1.55, "highest_filled_level_eV": -7.35, "orbital_gap_eV": 5.8, "zero_point_energy_kJ_per_mol": 213.7, "entropy_at_298_K_J_per_mol_K": 352, "strongest_harmonic_infrared_bands_[cm⁻¹,km/mol]": [[531, 318], [1144, 171], [1833, 110], [1876, 169], [2958, 70]], "atoms_Å": "In 0.000 0.000 0.000; H 0.011 1.641 0.498; H -1.056 -1.005 -0.883; C 2.530 -0.860 2.811; C 2.632 -0.392 1.374; O 1.638 -0.972 0.573; H 3.345 -0.452 3.414; H 2.574 -1.949 2.858; H 1.584 -0.539 3.255; H 2.594 0.708 1.348; H 3.611 -0.678 0.967"}}, {"species": "InH(OEt)", "name": "ethoxohydridoindium", "formula": "C2H6InO", "spin": "doublet", "⟨S²⟩_in_ωB97M-V": 0.757, "starts_relaxed": {"by the learned potential": 32, "by DFT, until clearly higher": 2}, "in_PBE0-D3(BJ)": {"bonds_to_the_centre": [{"ligand": "H", "count": 1, "distances_Å": {"In–H": 1.769}, "bond_order": 0.9, "relaxed_force_constant_N_per_m": 146, "ligand's_intrinsic_charge_e": -0.15}, {"ligand": "OEt", "count": 1, "distances_Å": {"In–O": 2.006}, "bond_order": 0.86, "relaxed_force_constant_N_per_m": 248, "ligand's_intrinsic_charge_e": -0.45}], "angles_degrees": {"H–In–O": [112]}, "centre's_charge_e": {"intrinsic": 0.61, "Bader": 0.94}, "centre's_intrinsic_spin_population": 0.67, "dipole_moment_D": 1.57, "highest_filled_level_eV": -5.79, "orbital_gap_eV": 2.82, "zero_point_energy_kJ_per_mol": 194.2, "entropy_at_298_K_J_per_mol_K": 352, "strongest_harmonic_infrared_bands_[cm⁻¹,km/mol]": [[486, 71], [1148, 166], [1575, 239], [2980, 97], [3103, 54]], "atoms_Å": "In 0.000 0.000 0.000; H -1.158 0.466 -1.253; C 1.429 1.441 3.011; C 2.044 1.608 1.636; O 1.095 1.565 0.610; H 2.185 1.538 3.795; H 0.658 2.195 3.178; H 0.969 0.452 3.110; H 2.827 0.850 1.491; H 2.544 2.583 1.579"}}, {"species": "H", "name": "hydrogen atom", "formula": "H", "smiles": "[H]", "spin": "doublet", "⟨S²⟩_in_ωB97M-V": 0.75}], "run_times": ["search over shapes, conformers and spins, with the learned potential OrbMol-v2, 2 runs (10 to 11 atoms): 43 to 46 s each on 4 vCPUs (AMD EPYC).", "PBE0-D3(BJ) relaxations and vibrations, in the DFT code, 3 runs (1 to 11 atoms): 4 to 262 s each on 4 vCPUs (AMD EPYC, Intel Xeon).", "single points in four functionals, with PBE0's charges and bond orders, in the DFT code, 3 runs (1 to 11 atoms): 7 to 113 s each on 4 vCPUs (AMD EPYC, Intel Xeon).", "PBE0 single points without and with spin–orbit coupling, in the DFT code, 3 runs (1 to 11 atoms): 3 to 36 s each on 4 vCPUs (AMD EPYC, Intel Xeon).", "CCSD(T) in a triple-zeta basis, and MP2 in a quadruple-zeta one, in the DFT code, 2 runs (10 to 11 atoms): 34 to 110 s each on 16 vCPUs (AMD EPYC).", "CCSD(T) in a triple-zeta basis, and MP2 in a quadruple-zeta one, in the DFT code (1 atoms): 2 s on 4 vCPUs (AMD EPYC).", "PBE0-D3(BJ) single points of the two unrelaxed fragments, in the DFT code (10 atoms): 11 s on 4 vCPUs (AMD EPYC)."]}